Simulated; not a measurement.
{"formula": "Sc2ReB6", "space_group": "Pbam", "property": "optical response and colour of a metal", "method": {"name": "r²SCAN", "program": "dft", "known_error": "In our tests on 21 metals, its reflectance near 633 nm missed the measured one by 4 percentage points in the median, but by 19 to 28 in copper, TiN and AuAl₂, and in an earlier test by 38 in VN."}, "notes": ["The spectrum is that of independent particles, without local fields or spin–orbit coupling. The free electrons' damping isn't calculated, but taken as 0.1 eV. The transitions between bands are smeared by 0.1 eV, and their lifetimes, which would smooth peaks and dips, are left out.", "A reflectance is a flat surface's at normal incidence, and the colour is that of its mirror reflection in daylight. They and ε are means over polarisations. The film is free-standing and has that mean ε, and the sunlight is AM1.5G. The sphere is far smaller than the wavelength, and a value for a range is a mean over photon energy.", "The lowest plasmon is taken as the first energy at which ε₁ rises through zero with an ε₂ under 2, or under 5 if that zero is sharp. The strongest peak of energy loss can lie far higher. Over 8 eV ε₁ often grazes zero, so the plasmon can be many eV wide, and another zero could have counted. Its energy hasn't been tested against measurement."], "structure": {"cell": {"a": 8.898, "b": 11.174, "c": 3.51}, "sites": [["Sc", "4g", 0.0563, 0.1294, 0], ["Sc", "4g", 0.1779, 0.4137, 0], ["Re", "4g", 0.1398, 0.68, 0], ["B", "4h", 0.0207, 0.2878, 0.5], ["B", "4h", 0.0531, 0.5653, 0.5], ["B", "4h", 0.0976, 0.973, 0.5], ["B", "4h", 0.13, 0.8177, 0.5], ["B", "4h", 0.2049, 0.2362, 0.5], ["B", "4h", 0.2468, 0.0787, 0.5]], "relaxed_in": "r²SCAN", "starting_structure": "a calculated one from the Materials Project"}, "values": {"unscreened_plasma_energy_of_free_electrons_eV": 2.45, "least_unscreened_plasma_energy_over_polarisations_eV": 1.52, "polarisation_of_plasmon_and_onset": "along c", "lowest_plasmon_eV": 21.18, "interband_onset_eV": null, "reflectance_percent": {"450 nm": 45, "550 nm": 44, "633 nm": 47, "650 nm": 47}, "permittivity_at_633_nm": {"ε1": 7.7, "ε2": 18}, "interband_ε2": {"0.5 eV": 30, "0.75 eV": 27, "1 eV": 23, "1.25 eV": 18, "1.5 eV": 17, "2 eV": 17, "3 eV": 15, "5 eV": 9.2}, "colour_CIELAB": {"L*": 73, "a*": 1, "b*": -1, "C*": 2}, "sunlight_absorbed_by_an_opaque_piece_percent": 52, "daylight_through_a_10_nm_film_percent": 28, "width_of_hyperbolic_range_eV": 0.0, "absorption_of_a_small_sphere_in_water_um2_per_um3": {"400 to 700 nm": 11, "700 to 1350 nm": 5.2}, "mean_interband_ε2_from_800_to_2500_nm": 23}, "ground_state": {"method": "r²SCAN", "program": "dft", "energy_above_hull_meV_per_atom": 0, "magnetic_order": "none"}, "notes_on_the_results": {"notes": ["The free electrons' plasma energy is 2.45 eV (1.9 along a, 1.5 along b and 3.5 along c). The plasmon is given for light polarised along c, where the crystal conducts best. That polarisation's ε₁ first rises through zero at 0.86 eV, but with an ε₂ of 25 that is too damped to count as a plasmon. The lowest zero that is sharp, or has little loss, is the plasmon at 21.18 eV.", "For light polarised along c, the ε₂ of the transitions between bands is already over 1 at 0.3 eV, the lowest energy that is looked at, so no onset is given. A clear window, in which it stays under 1 just above the plasmon, is looked for only where the plasmon lies under 5 eV.", "At 633 nm, depending on the polarisation, it reflects 50% along a, 49% along b and 40% along c, a contrast of 10 points.", "The absorption of a small sphere of it in water has no strong, clear peak between 0.5 and 5 eV, but rises to 47 μm² per μm³ by 5 eV. The sphere's plasmon needs ε₁ near −3.5 and a small ε₂.", "From 7.38 eV to 8 eV, the highest that is looked at, ε₁ is negative for one polarisation and positive for another, and that is the widest of several such stretches. But to count as hyperbolic it has to be larger in size than ε₂ in both, and no such range is 0.05 eV wide. Within that stretch it comes nearest at 7.88 eV, where ε is 2.0 + 5.5i along a, 2.1 + 6.0i along b and −2.6 + 8.3i along c."]}, "run_times": {"this_property": ["r²SCAN single point with independent-particle optics (36 atoms, 180 k-points, 90-point k-mesh for the optics, 291 bands, k·p interpolation between the k-points): 76 s on 16 vCPUs (AMD EPYC)."]}}